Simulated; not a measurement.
{"formula": "BaCaSe2", "space_group": "P6_3/mmc", "property": "band gap", "method": {"name": "HSE06, without phonons or spin–orbit coupling, but for the values that name the coupling", "program": "dft", "known_error": "In our tests on 150 semiconductors to which it gave 1 to 4 eV, HSE06 missed the measured gap by 0.3 eV on average, and was up to about 1 eV too narrow in ionic ones."}, "values": {"band_gap_eV": 2.6, "gap_type": "indirect", "valence_top_at": "Γ", "conduction_bottom_at": "M", "least_direct_gap_eV": 3.36, "least_direct_gap_at": "M", "band_gap_with_spin_orbit_eV": 2.56}, "structure": {"cell": {"a": 4.357, "c": 14.788}, "sites": [["Ba", "2c", "1/3", "2/3", 0.25], ["Ca", "2a", 0, 0, 0], ["Se", "4f", "1/3", "2/3", 0.6109]], "relaxed_in": "r²SCAN+rVV10", "starting_structure": "a calculated one from the Alexandria database"}, "ground_state": {"method": "r²SCAN+rVV10", "program": "dft", "energy_above_hull_meV_per_atom": 59, "band_gap_eV": 2.09, "magnetic_order": "none"}, "notes_on_the_results": {"notes": ["The gap with spin–orbit coupling is HSE06's, less the 0.04 eV that the coupling takes from the gap in r²SCAN on this structure."]}, "run_times": {"this_property": ["HSE06 single point with band energies (8 atoms, 54 k-points, bands at 2 k-points): 26 s on 16 vCPUs (AMD EPYC).", "r²SCAN single point, 2 runs (8 atoms): 7 s (54 k-points) and 9 s (243 k-points) on 4 vCPUs (AMD EPYC).", "r²SCAN single point with band energies, 2 runs (8 atoms, 54 k-points): 6 s (bands at 8 k-points) and 13 s (bands at 47 k-points) on 4 vCPUs (AMD EPYC).", "r²SCAN+SOC single point with band energies (8 atoms, 54 k-points, with a search for the band edges over many further k-points): 9 s on 16 vCPUs (AMD EPYC).", "Together these used 12 vCPU-minutes.", "Of these, the runs added for a study of the band edges with spin–orbit coupling (methods run: r²SCAN, r²SCAN+SOC) used 4.7 vCPU-minutes.", "A calculation may also rest on runs that weren't added for it."]}}